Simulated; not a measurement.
{"formula": "Ba3Zr2O7", "space_group": "I4/mmm", "property": "electronic permittivity and Born charges", "method": {"name": "HSE06 perturbation theory, with the ions held, on the structure from r²SCAN", "program": "dft", "known_error": "In our tests of HSE06 on 19 crystals without moments, the electronic permittivity was typically 2% from the measured one, and at worst 35% too low."}, "notes": ["The indices and the reflectance, at normal incidence, hold well below the gap and above the vibrations, and the polarisability is by Clausius and Mossotti's relation. A single permittivity is a mean over directions, and the single index and the reflectance follow from the mean electronic permittivity. The principal indices are listed lowest first, and the birefringence is their spread.", "Tensors have x along a and y in the plane of a and b, and a Born tensor is that of the atom at its site's listed position, with a row for each direction of the field. An element's sites are numbered in the structure's order.", "The structure's stability wasn't tested in HSE06.", "The remaining notes are on the crystal's structure and ground state.", "The gap in r²SCAN is typically 20 to 30% too narrow, by our tests."], "structure": {"cell": {"a": 4.203, "c": 21.854}, "sites": [["Ba", "2a", 0, 0, 0], ["Ba", "4e", 0, 0, 0.186], ["Zr", "4e", 0, 0, 0.4027], ["O", "2b", 0, 0, 0.5], ["O", "4e", 0, 0, 0.307], ["O", "8g", 0, 0.5, 0.0962]], "relaxed_in": "r²SCAN", "starting_structure": "a calculated one from the Materials Project"}, "values": {"electronic_permittivity": 4.02, "refractive_index": 2.01, "principal_refractive_indices": [2.001, 2.001, 2.015], "birefringence": 0.014, "reflectance_below_the_gap": 0.112, "electronic_polarisability_Å3_per_formula_unit": 23.1, "electronic_permittivity_tensor": [[4.0, 0, 0], [0, 4.0, 0], [0, 0, 4.06]], "born_charges_e": [{"site": "Ba1", "mean": 2.7, "tensor": [[2.74, 0, 0], [0, 2.74, 0], [0, 0, 2.62]]}, {"site": "Ba2", "mean": 2.68, "tensor": [[2.53, 0, 0], [0, 2.53, 0], [0, 0, 2.99]]}, {"site": "Zr", "mean": 5.65, "tensor": [[5.77, 0, 0], [0, 5.77, 0], [0, 0, 5.42]]}, {"site": "O1", "mean": -2.82, "tensor": [[-2.02, 0, 0], [0, -2.02, 0], [0, 0, -4.41]]}, {"site": "O2", "mean": -2.65, "tensor": [[-2.08, 0, 0], [0, -2.08, 0], [0, 0, -3.81]]}, {"site": "O3", "mean": -2.81, "tensor": [[-4.55, 0, 0], [0, -2.03, 0], [0, 0, -1.85]]}]}, "ground_state": {"method": "r²SCAN", "program": "dft", "energy_above_hull_meV_per_atom": 0, "magnetic_order": "none"}, "run_times": {"this_property": ["HSE06 single point (12 atoms, 25 k-points): 9 s on 16 vCPUs (AMD EPYC).", "HSE06 DFPT permittivity and Born charges with their ground state (12 atoms, 25 k-points): 2.2 min on 16 vCPUs (Intel Xeon).", "Together these used 38 vCPU-minutes."]}}